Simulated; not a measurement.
{"formula": "La5In4Al", "space_group": "P4/mmm", "property": "plasma frequency and Fermi velocity", "method": {"name": "r²SCAN", "program": "The DFT code and BoltzTraP2 26.3.1", "known_error": "In our tests on 28 metals, its plasma frequencies missed the measured ones by 13% in the median and were mostly too high, most of all in the magnets Fe and FeSn, at 1.7 and 2.6 times the measured."}, "notes": ["BoltzTraP2 interpolated the bands from 497 irreducible k-points. The sums over the Fermi surface are at 300 K, without spin–orbit coupling. The plasma frequency is Drude's, unscreened. All electrons are taken to have one mean free path λ, which isn't calculated. Correlations that make electrons heavier are left out."], "structure": {"cell": {"a": 3.91, "c": 19.834}, "sites": [["La", "1a", 0, 0, 0], ["La", "2g", 0, 0, 0.2042], ["La", "2g", 0, 0, 0.4066], ["In", "2h", 0.5, 0.5, 0.1022], ["In", "2h", 0.5, 0.5, 0.3054], ["Al", "1d", 0.5, 0.5, 0.5]], "relaxed_in": "r²SCAN", "starting_structure": "a calculated one from the Alexandria database"}, "values": {"plasma_frequency_eV": 3.0, "rms_fermi_velocity_1e5_m_per_s": 5.07, "resistivity_times_mean_free_path_1e-16_ohm_m2": 36.1, "lowest_plasma_frequency_eV": 2.75, "highest_plasma_frequency_eV": 3.11, "resistivity_times_mean_free_path_along_best_axis_1e-16_ohm_m2": 32.1, "resistivity_times_mean_free_path_along_worst_axis_1e-16_ohm_m2": 47.8}, "ground_state": {"method": "r²SCAN", "program": "dft", "energy_above_hull_meV_per_atom": 34, "magnetic_order": "none"}, "notes_on_the_results": {"notes": ["The plasma frequency is 3.11 eV in the ab plane and 2.75 along c, with a root mean square of 3.00. On their own k-mesh, these sums have 0.41 states per eV and atom at the Fermi level.", "The resistivity times λ is 32.1 × 10⁻¹⁶ Ω m² in the ab plane and 47.8 along c, with a harmonic mean of 36.1."]}, "run_times": {"this_property": ["r²SCAN single point with band energies (10 atoms, 144 k-points, bands at 44 k-points): 19 s on 4 vCPUs (AMD EPYC).", "r²SCAN single point with band energies, 6 runs (10 atoms, 144 k-points): from 11 s (bands at 84 k-points) to 24 s (bands at 320 k-points) on 16 vCPUs (AMD EPYC), summing to 1.9 min.", "BoltzTraP2, band interpolation and Boltzmann transport, 4 runs (10 atoms): from 6 s (9 bands, 44 irreducible k-points) to 13 s (10 bands, 497 irreducible k-points) on 4 vCPUs (AMD EPYC), summing to 39 s.", "Together these used 34 vCPU-minutes."]}}